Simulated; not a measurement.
{"formula": "Zr4NbC4", "space_group": "I4/m", "property": "magnetic ground state among collinear orders", "method": {"name": "r²SCAN", "program": "dft", "known_error": "On metals with no moment on V to Ni or in an f shell in our tests, it told rightly whether a magnet has a net moment or is an antiferromagnet in 4 of 7, gave moments to 7 of 18 that have no magnetic order, and made weak magnets' moments several times too large. Its competing phases and elements may have used one too. Put on one zero, their energies agreed within 0.13 meV per atom in nine of ten, but about one magnetic run in fifty ended in another state."}, "notes": ["The moments are spins alone, and a site's is that within a sphere whose radius is about 0.4 of its atom's shortest bond.", "The polarisation is averaged over about 0.1 eV."], "caution": "Some of these results are doubtful; see the notes after them.", "values": {"magnetic_order": "ferromagnetic", "kind_of_order_is_decided_in_this_method": false, "net_moment_μB_per_formula_unit": 0.3, "magnetisation_T": 0.027, "site_moments_μB": {"Nb": 0.13}, "spin_polarisation_at_fermi_level_percent": 5, "list_of_orders": [{"order": "parallel spins", "energy_meV_per_magnetic_atom": 0}, {"order": "no moments", "energy_meV_per_magnetic_atom": 5.2}]}, "structure": {"cell": {"a": 7.329, "c": 4.724}, "sites": [["Zr", "8h", 0.1912, 0.3913, 0], ["Nb", "2a", 0, 0, 0], ["C", "8h", 0.0943, 0.708, 0]], "relaxed_in": "r²SCAN", "starting_structure": "a calculated one from the Alexandria database"}, "ground_state": {"method": "r²SCAN", "program": "dft", "energy_above_hull_meV_per_atom": 64}, "notes_on_the_results": {"notes": ["By their coarse meshes of k-points, the list's energies can be several meV off.", "The magnetic order is undecided, since the lowest states are too close to rank with confidence. The values are for one of them. DFT often gives a metal weak moments that the real one lacks, so this one's may not be real.", "No state is clearly lower than this one, of those found from five collinear starts. The list's distances and energies, per Nb, are from rougher runs with fewer k-points, on the structure relaxed from parallel spins. With the full k-points, and relaxed only where that promised a gain, the best other state lies 3.0 meV per Nb higher. One rougher run, whose opposed spins are slight within the atomic spheres, ended 1.1 meV per Nb below parallel spins, and isn't counted among the other states."]}}